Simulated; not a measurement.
{"what": "The passage of one Co atom through monolayer 1T-PtSe₂ with no defect.", "series": ["Metals through monolayer 1T-PtSe₂ with no defect (the metal changes)", "Co through openings in monolayer 1T-PtSe₂ (the opening changes)", "Co through sheets with no defect (the sheet changes)"], "method": "Plane-wave PAW DFT in our DFT code, with a smooth cutoff about 570 eV, Gaussian smearing of 0.01 eV, a dipole correction and a search for lower electronic states at each minimum and top. Structures, and every value that names no other method, are from r²SCAN+rVV10 on Γ alone, at its own lattice constant. The values of HSE06+rVV10, rev-vdW-DF2, RPBE are single points at those structures, and not their own minima or saddles. HSE06's rVV10 has our DFT code's own fitted damping. RPBE has no dispersion. Each value under energies includes the change that r²SCAN+rVV10 gave on a Γ-centred 3×3 k-mesh. The periodic cell is neutral, with one guest, and the sheet free-standing, with no substrate, metal film or field. Energies are static, with no zero-point or thermal terms, and with collinear spin and no spin–orbit coupling.", "search": "The learned potential PET-MAD-S 1.6 proposed the structures: it dropped the atom on up to ten spots of each face (or of one, where they're alike) and put it at 16 random places in the sheet, all within 2.4 Å of the cell's middle, and relaxed 14 ways through, of which 3 had their minima relaxed in DFT. The minima and tops given here were then relaxed in r²SCAN+rVV10, with every atom free and the cell fixed, the tops by a climbing elastic band. The atom was also dropped on any of the usual sites that those lacked in r²SCAN+rVV10 itself. The path is the lowest over all those hops, which may be joined through copies by symmetry. Hops that looked far lower than the highest weren't climbed. No path was tried on which the atom stays behind in place of one of the sheet's, so a lower route may exist.", "lab_check": "The barriers are unchecked, as we found no measured one for a metal's passage through a known opening. Against related measurements, mostly on supported sheets or bulk crystals, r²SCAN+rVV10 missed two of our marks. Taking a top under the free atom's energy plus 0.3 eV as passable, it gave 4 of 5 reported outcomes (3 of them inferred with DFT's help), but not the only one that was blocked, Au at bilayer silica. For K on graphene it gave a binding 46% (0.46 eV) stronger, and a height just over 7% lower, than those on graphite, against marks of 25% and 7%. It met our marks on 6 bond lengths in graphene's holes (1.2% off on average; 4 are EXAFS fits of N-doped carbon powders) and on adatoms' sites and magnetism (5 of 6 right, but not Co's site).", "known_errors": "The search can miss a lower path or minimum. A second one, with other random starts and twice the effort, moved 5 of 58 random cases' barriers by over 0.1 eV: one down by 0.4 eV (53%), and four up by 8 to 14%. Another learned potential led DFT to a barrier over 0.1 eV lower in 2 of 27 (by 4 to 5%), and to such a deeper minimum in 1 of 28 (by 7% of its binding). Cells about twice as large moved 10 barriers by 0.05 eV on average (1.5% of their mean, but 45% of the smallest), and their binding energies by up to 7%, though the cases that depend most on the k-mesh weren't among them. In 4 cases VASP, on the same structures, differed by up to 0.02 eV in the barrier (at most 8%) and up to 0.13 eV in the binding energy (29% of that one).", "definitions": "A minimum counts if the guest has pulled none of the sheet's atoms from its place, or else only where no other was found. A landing is the lowest such one that an atom dropped from that side relaxed into, which can lie within the sheet, or at which the proposed paths stopped at over 1.8 Å from the middle on that side, if the way from there has the same top. A barrier is the path's top over that landing, so it leaves out the energy to get away again afterwards. The binding energy is the free atom's and the empty sheet's, less that of the deepest minimum that counts, which needn't lie on the path. A height is over the sheet's middle plane, as that lies about the atom. The solid metal is hcp Co.", "empty_sheet": {"cell": "Pt16Se32", "unstrained_lattice_constant_A": 3.684, "faces_are_alike": true, "widest_straight_channel_radius_to_the_nuclei_A": 1.22, "cell_moment_muB": {"r²SCAN+rVV10": 0.0, "HSE06+rVV10": 0.0, "rev-vdW-DF2": 0.0, "RPBE": 0.0}, "highest_filled_and_lowest_empty_level_from_the_upper_vacuum_eV": {"r²SCAN+rVV10": [-5.87, -4.3], "HSE06+rVV10": [-6.06, -4.14]}}, "free_atom_moment_muB": {"r²SCAN+rVV10": 3.0, "HSE06+rVV10": 3.0, "rev-vdW-DF2": 3.0, "RPBE": 3.0}, "energies": {"barrier_from_above_eV": {"r²SCAN+rVV10": 0.8, "HSE06+rVV10": 0.89, "rev-vdW-DF2": 0.72, "RPBE": 0.88}, "binding_energy_eV": {"r²SCAN+rVV10": 2.53, "HSE06+rVV10": 1.86, "rev-vdW-DF2": 2.55, "RPBE": 1.83}, "top_over_the_free_atom_eV": {"r²SCAN+rVV10": -1.51, "HSE06+rVV10": -0.77, "rev-vdW-DF2": -1.6, "RPBE": -0.81}, "top_over_the_deepest_minimum_eV": {"r²SCAN+rVV10": 1.02, "HSE06+rVV10": 1.09, "rev-vdW-DF2": 0.95, "RPBE": 1.02}, "deepest_minimum_over_the_solid_metal_eV": {"r²SCAN+rVV10": 2.36}, "top_over_the_solid_metal_eV": {"r²SCAN+rVV10": 3.38}}, "agreement": {"barrier_from_above": "The 4 functionals span 0.17 eV (21% of r²SCAN+rVV10's value), and agree on the sign.", "binding_energy": "The 4 functionals span 0.72 eV (28% of r²SCAN+rVV10's value), and agree on the sign.", "top_over_the_free_atom": "The 4 functionals span 0.83 eV (55% of r²SCAN+rVV10's value), and agree on the sign."}, "rates": {"about": "log₁₀ of the passages a second of an atom at the upper landing, by Arrhenius's law with an assumed, and not calculated, attempt frequency of 10¹³ per second. It leaves out getting away on the far side, and the atom's leaving by easier ways.", "at_100_C": {"r²SCAN+rVV10": 2.2, "HSE06+rVV10": 1.0, "rev-vdW-DF2": 3.3, "RPBE": 1.1, "spread_in_decades": 2.3}, "at_400_C": {"r²SCAN+rVV10": 7.0, "HSE06+rVV10": 6.3, "rev-vdW-DF2": 7.6, "RPBE": 6.4, "spread_in_decades": 1.3}}, "landing_from_above": {"height_A": 2.57, "nearest_neighbours_A": {"Se": [2.4, 2.4, 2.4], "Pt": [2.64]}, "guest_hirshfeld_moment_muB": 2.1, "guest_bader_charge_e": 0.53, "largest_move_of_a_sheet_atom_A": 0.12, "cell_moment_muB": {"r²SCAN+rVV10": 3.0, "HSE06+rVV10": 3.0, "rev-vdW-DF2": 3.0, "RPBE": 3.0}, "about_the_moments": "On the finer k-mesh r²SCAN+rVV10 gives the cell 2.78 μB, so these moments, and the splitting of any levels, come partly from the coarser one.", "highest_filled_and_lowest_empty_level_from_the_upper_vacuum_eV": {"r²SCAN+rVV10": [-4.66, -4.38], "HSE06+rVV10": [-4.66, -4.23]}}, "deepest_minimum": {"height_A": 1.27, "nearest_neighbours_A": {"Se": [2.27, 2.34, 2.51, 2.64], "Pt": [2.46, 2.62]}, "guest_hirshfeld_moment_muB": 2.01, "guest_bader_charge_e": 0.68, "sheet_bonds_opened": ["Pt–Se from 2.51 to 3.56 Å"], "largest_move_of_a_sheet_atom_A": 0.8, "cell_moment_muB": {"r²SCAN+rVV10": 3.0, "HSE06+rVV10": 3.0, "rev-vdW-DF2": 2.98, "RPBE": 3.0}, "highest_filled_and_lowest_empty_level_from_the_upper_vacuum_eV": {"r²SCAN+rVV10": [-4.98, -4.62], "HSE06+rVV10": [-5.21, -4.46]}}, "top_of_the_path": {"height_A": -0.0, "nearest_neighbours_A": {"Se": [2.27, 2.27], "Pt": [2.3, 2.52]}, "guest_hirshfeld_moment_muB": 2.1, "guest_bader_charge_e": 0.71, "sheet_bonds_opened": ["Pt–Se from 2.51 to 3.83 Å", "Pt–Se from 2.51 to 3.83 Å"], "sheet_bonds_made": ["Pt–Pt from 3.68 to 2.78 Å"], "largest_move_of_a_sheet_atom_A": 0.91, "cell_moment_muB": {"r²SCAN+rVV10": 3.0, "HSE06+rVV10": 3.0, "rev-vdW-DF2": 3.0, "RPBE": 3.0}, "highest_filled_and_lowest_empty_level_from_the_upper_vacuum_eV": {"r²SCAN+rVV10": [-5.24, -4.75], "HSE06+rVV10": [-5.7, -4.56]}, "energy_of_bending_the_sheet_alone_eV": 4.11}, "path": {"about": "From above to below, in r²SCAN+rVV10, without the finer mesh. Energies count from the landing from above, and the images' include the smearing's entropy.", "steps": [{"minimum_eV": 0.0, "height_A": 2.57, "nearest_neighbours_A": {"Se": [2.4, 2.4, 2.4], "Pt": [2.64]}}, {"hop": "climbed", "top_eV": 0.34, "images_height_A": [2.57, 2.65, 2.56, 1.99, 1.52, 1.27], "images_eV": [0.0, 0.34, 0.25, 0.08, 0.05, -0.19], "images_cell_moment_muB": [3.0, 3.0, 3.0, 3.0, 3.0, 3.0]}, {"minimum_eV": -0.19, "height_A": 1.27, "nearest_neighbours_A": {"Se": [2.27, 2.34, 2.51, 2.64], "Pt": [2.46, 2.62]}}, {"hop": "climbed", "top_eV": 0.72, "images_height_A": [1.27, 1.23, 0.83, -0.0, -0.87, -1.13, -0.9, -1.28, -1.27], "images_eV": [-0.19, -0.09, 0.49, 0.72, 0.43, -0.05, 0.45, -0.18, -0.19], "images_cell_moment_muB": [3.0, 3.0, 3.0, 3.0, 3.0, 3.0, 3.0, 3.0, 3.0], "its_dips_relaxed": [{"minimum_eV": -0.19, "height_A": -1.28, "nearest_neighbours_A": {"Se": [2.27, 2.34, 2.51, 2.64], "Pt": [2.46, 2.62]}}]}, {"minimum_eV": -0.19, "height_A": -1.27, "nearest_neighbours_A": {"Se": [2.27, 2.34, 2.51, 2.64], "Pt": [2.46, 2.62]}}, {"hop": "a copy of another by symmetry", "top_eV": 0.34, "images_height_A": [-1.27, -1.52, -1.99, -2.56, -2.65, -2.57], "images_eV": [-0.19, 0.05, 0.08, 0.25, 0.34, 0.0], "images_cell_moment_muB": [3.0, 3.0, 3.0, 3.0, 3.0, 3.0]}, {"minimum_eV": 0.0, "height_A": -2.57, "nearest_neighbours_A": {"Se": [2.4, 2.4, 2.4], "Pt": [2.64]}}], "higher_paths_tops_eV": [0.76, 0.94]}, "structures": {"about": "Cartesian positions in Å, from r²SCAN+rVV10, of the guest and of 24 of the sheet's atoms about its way.", "cell": [[14.737, 0.0, 0.0], [-7.368, 12.763, 0.0], [0.0, 0.0, 17.0]], "empty": ["Pt -0.92 1.60 0.00", "Se 0.92 0.53 1.33", "Se -0.92 -0.53 -1.33", "Se -0.92 3.72 1.33", "Se -2.76 2.66 -1.33", "Pt 2.76 -4.79 0.00", "Pt 0.92 -1.60 0.00", "Se 2.76 -2.66 1.33", "Se 0.92 -3.72 -1.33", "Pt 2.76 1.60 0.00", "Se 4.61 0.53 1.33", "Se 2.76 -0.53 -1.32", "Pt 0.92 4.79 0.00", "Se 2.76 3.72 1.33", "Se 0.92 2.66 -1.33", "Pt 4.61 -1.60 0.00", "Se 4.61 2.66 -1.33", "Pt -4.61 1.60 0.00", "Se -2.76 0.53 1.33", "Se -4.61 -0.53 -1.33", "Pt -0.92 -4.79 0.00", "Pt -2.76 -1.60 0.00", "Se -0.92 -2.66 1.33", "Se -2.76 -3.72 -1.33"], "landing_from_above": ["Co 0.92 -1.59 2.51", "Pt -0.95 1.59 0.01", "Se 0.92 0.51 1.37", "Se -0.95 -0.51 -1.35", "Se -0.93 3.72 1.33", "Se -2.76 2.67 -1.34", "Pt 2.75 -4.81 0.01", "Pt 0.92 -1.60 -0.12", "Se 2.75 -2.65 1.37", "Se 0.92 -3.76 -1.35", "Pt 2.79 1.59 0.01", "Se 4.62 0.54 1.34", "Se 2.79 -0.51 -1.35", "Pt 0.92 4.78 0.02", "Se 2.78 3.72 1.33", "Se 0.92 2.64 -1.30", "Pt 4.62 -1.57 0.01", "Se 4.61 2.67 -1.34", "Pt -4.60 1.59 -0.02", "Se -2.78 0.54 1.34", "Se -4.61 -0.54 -1.34", "Pt -0.90 -4.81 0.01", "Pt -2.77 -1.57 0.01", "Se -0.90 -2.65 1.37", "Se -2.75 -3.72 -1.30"], "deepest_minimum": ["Co -1.13 -0.88 1.39", "Pt -0.93 1.61 0.08", "Se 0.94 0.53 1.50", "Se -0.92 -0.56 -1.22", "Se -0.92 3.75 1.34", "Se -2.72 2.63 -1.33", "Pt 2.80 -4.82 0.01", "Pt 1.03 -1.65 0.12", "Se 2.88 -2.71 1.38", "Se 0.95 -3.72 -1.23", "Pt 2.75 1.60 0.01", "Se 4.62 0.53 1.28", "Se 2.72 -0.53 -1.33", "Pt 0.92 4.79 0.00", "Se 2.77 3.73 1.33", "Se 0.89 2.64 -1.29", "Pt 4.60 -1.60 -0.05", "Se 4.54 2.68 -1.35", "Pt -4.65 1.59 -0.10", "Se -2.87 0.67 1.48", "Se -4.85 -0.43 -1.56", "Pt -0.88 -4.78 0.11", "Pt -2.97 -1.49 -0.12", "Se -0.38 -2.99 1.82", "Se -2.70 -3.65 -1.20"], "top_of_the_path": ["Co 0.23 -0.39 0.00", "Pt -1.03 1.79 0.00", "Se 0.82 1.01 1.69", "Se -1.28 -0.20 -1.69", "Se -0.97 3.84 1.37", "Se -2.84 2.76 -1.37", "Pt 2.76 -4.79 0.00", "Pt 1.38 -2.38 0.00", "Se 3.06 -2.76 1.63", "Se 0.86 -4.02 -1.63", "Pt 2.70 1.59 0.12", "Se 4.60 0.55 1.42", "Se 2.80 -0.63 -1.20", "Pt 0.92 4.83 0.04", "Se 2.76 3.76 1.36", "Se 0.91 2.71 -1.28", "Pt 4.70 -1.61 0.15", "Se 4.54 2.57 -1.31", "Pt -4.64 1.62 -0.04", "Se -2.80 0.56 1.28", "Se -4.63 -0.51 -1.36", "Pt -0.96 -4.87 -0.15", "Pt -2.73 -1.55 -0.12", "Se -0.85 -2.74 1.20", "Se -2.78 -3.71 -1.42"]}, "run_times": ["relaxation with r²SCAN+rVV10 in our DFT code (3 atoms): 9 s on 8 vCPUs (AMD EPYC).", "starting structures, relaxed by the learned potential PET-MAD-S 1.6 (48 atoms): 30 s on 4 vCPUs (AMD EPYC).", "r²SCAN+rVV10 relaxations in our DFT code, with searches for lower electronic states, 11 runs (48 to 49 atoms): 60 to 956 s each on 16 vCPUs (AMD EPYC).", "a search for resting places and paths, by the learned potential PET-MAD-S 1.6 (49 atoms): 618 s on 8 vCPUs (AMD EPYC).", "r²SCAN+rVV10 climbing elastic band in our DFT code, with a search for lower electronic states at its top, 5 runs (49 atoms): 1,389 to 3,060 s each on 16 vCPUs (AMD EPYC).", "single points in our DFT code, with searches for lower electronic states, by r²SCAN+rVV10, rev-vdW-DF2, RPBE, 5 runs (1 to 49 atoms): 315 to 500 s each on 16 vCPUs (AMD EPYC).", "HSE06+rVV10 single point in our DFT code, started from r²SCAN+rVV10's, with searches for lower electronic states, 4 runs (1 to 49 atoms): 22 to 38 s each on one H200.", "single points in our DFT code, with searches for lower electronic states, by r²SCAN+rVV10 (48 atoms): 219 s on 16 vCPUs (AMD EPYC).", "HSE06+rVV10 single point in our DFT code, started from r²SCAN+rVV10's, with searches for lower electronic states (48 atoms): 31 s on one H100.", "r²SCAN+rVV10 relaxation of the solid metal in our DFT code (2 atoms): 17 s on 8 vCPUs (AMD EPYC)."]}